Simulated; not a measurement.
{"formula": "PtSnTe4", "space_group": "P2/m", "property": "Mössbauer parameters", "of": {"nucleus": "119Sn"}, "method": {"name": "r²SCAN+rVV10", "program": "dft", "known_error": "In our tests its isomer shifts missed 27 measured ones by 0.12 mm/s on average, and its splittings were typically a quarter off, and too large for tin(II)."}, "notes": ["The parameters are for atoms at rest. Velocities are for the γ ray of 23.87 keV. The splitting has the sign of eQVzz, for the excited level's tabulated quadrupole moment Q of −132 mb (Stone, IAEA, INDC(NDS)-0833, 2021).", "The isomer shift is against CaSnO₃ or SnO₂, from the density at the nucleus by a straight line that is fitted to the measured shifts of 27 sites. How well it ranks similar crystals hasn't been tested.", "Spin–orbit coupling is left out, which can move the gradients at and beside Pt, Sn and Te. In our tests it moved some heavy elements' by next to nothing, and Bi's in Bi₂Se₃ by over half."], "caution": "The crystal's structure or ground state is in some doubt; see the notes after the results.", "values": {"sites": {"Sn": {"isomer_shift_mm_per_s": 2.02, "quadrupole_splitting_mm_per_s": 0.48, "Vzz_1e21_V_per_m2": -5.38, "asymmetry": 0.66, "Vzz_axis": "at 22° to its shortest bond (to Te)"}}}, "structure": {"cell": {"a": 7.093, "b": 4.107, "c": 5.828, "beta": 91.1}, "sites": [["Pt", "1a", 0, 0, 0], ["Sn", "1e", 0.5, 0.5, 0], ["Te", "2m", 0.3141, 0, 0.2809], ["Te", "2n", 0.1399, 0.5, 0.7507]], "relaxed_in": "r²SCAN+rVV10", "starting_structure": "a calculated one from the Open Quantum Materials Database"}, "ground_state": {"method": "r²SCAN+rVV10", "program": "dft", "energy_above_hull_meV_per_atom": 21, "magnetic_order": "none"}, "notes_on_the_results": {"notes": ["By Löwdin's projections, Sn's valence shell holds 1.47 s and 2.31 p electrons, of which the p orbital along the axis of Vzz holds 0.79 electrons, and the two across it 0.76 each on average. These counts move charge from anions to cations, so they compare only between sites with like neighbours, and to about 0.03 electron. In our tests an imbalance of under 0.2 electron followed the gradient poorly. In a few test crystals an s electron was worth about +3.6 mm/s of shift, and a p electron −0.4.", "The remaining notes are on the crystal's structure and ground state.", "The crystal's relaxation moved far from the starting structure."]}, "run_times": {"this_property": ["r²SCAN+rVV10 single point with electric field gradients, 2 runs (6 atoms): 10 s (1,056 k-points) and 47 s (2,240 k-points) on 16 vCPUs.", "r²SCAN+rVV10 single point (6 atoms, 504 k-points): 17 s on 16 vCPUs (Intel Xeon).", "Together these used 20 vCPU-minutes."]}}